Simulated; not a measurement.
{"formula": "Cs3ThF7", "space_group": "Cm", "property": "orbital make-up of the electronic states", "method": {"name": "r²SCAN, with Löwdin's projections of the states", "program": "our DFT code", "known_error": "In our tests on 61 crystals, our DFT code and VASP agreed within 0.05 eV on a centre and 1 point on a share nine times in ten, but another choice of orbitals often changes a share by 10 to 60% of itself, and typically moves a centre by 0.1 eV, or by 0.3 for an early metal's d and 0.7 for a metal's p."}, "notes": ["Our DFT code projects the states on free atoms' orbitals, made orthogonal by Löwdin's method, and our own script averages over energy, so counts and shares are approximate.", "A shell's centre is the mean energy of the middle 80% of its filled states, over all its element's atoms, and its marks are the means around their 10% and 90% points. Its count includes its share of the bonds, so a formally empty shell has one too.", "What a shell has below the lowest energy that is counted, as in the 2s bands of N, O and F, is left out, so its count can be short.", "Energies are from the valence-band top, and states are counted down to −12 eV, or −17 for Cs 5p. A shell may have gaps between its marks, so its centre is a mean and needn't be a level. Weight in a distant band can pull a mark far out, and the centre too.", "The shares of the highest filled and the lowest empty state are means over any states that are degenerate with them. Those within 0.3 eV can differ, since a flatter band nearby can outweigh that state.", "In reality the 5f states of Th are much changed by spin–orbit coupling and by correlation, which are left out, so their figures are only a rough guide.", "The empty d shell of Cs isn't projected on, so the other atoms' shares take in part of that weight.", "The d shell of Th is wide enough to take in part of the neighbours' states, so its weight in the filled states can be too high.", "The f shell of Th is empty in the free atom, so its count is mixed in from other states, and its weight in the filled states depends much on the projection.", "r²SCAN puts the empty f levels of Th too low, so their share of the lowest empty states can be too high.", "These states are calculated without spin–orbit coupling, which would split Cs 5p, Th 5f and Th 6d.", "The remaining notes are on the crystal's structure and ground state.", "The gap of a halide in r²SCAN is typically 25 to 35% too narrow, by our tests.", "With spin–orbit coupling a gap in r²SCAN is usually too narrow, so it needn't be nearer the real one than the gap without."], "caution": "Some of these results are doubtful; see the notes after them.", "structure": {"cell": {"a": 9.493, "b": 9.069, "c": 7.765, "beta": 124.23}, "sites": [["Cs", "2a", 0, 0, 0], ["Cs", "4b", 0.0022, 0.2627, 0.5067], ["Th", "2a", 0.4566, 0, 0.9739], ["F", "2a", 0.1615, 0, 0.7665], ["F", "2a", 0.3694, 0, 0.1963], ["F", "2a", 0.6287, 0, 0.8538], ["F", "4b", 0.1292, 0.3252, 0.213], ["F", "4b", 0.3748, 0.2107, 0.7756]], "relaxed_in": "r²SCAN", "starting_structure": "a calculated one from the Alexandria database"}, "values": {"filled_shells": {"Cs 5p": {"electrons_per_atom": 5.9, "centre_eV": -4.42, "lower_mark_eV": -4.7, "upper_mark_eV": -3.3}, "Th 6d": {"electrons_per_atom": 1.1, "centre_eV": -1.58, "lower_mark_eV": -2.5, "upper_mark_eV": -1.1}, "Th 5f": {"electrons_per_atom": 0.6, "centre_eV": -0.74, "lower_mark_eV": -1.4, "upper_mark_eV": -0.1}, "F 2p": {"electrons_per_atom": 5.6, "centre_eV": -0.74, "lower_mark_eV": -1.8, "upper_mark_eV": -0.1}}, "shares_within_0.3_eV_of_the_valence_band_top_percent": {"F 2p": 93, "Th 5f": 1, "the rest": 6}, "shares_within_0.3_eV_of_the_conduction_band_bottom_percent": {"Th 5f": 8, "F 2p": 1, "Th 6d": 1, "the rest": 90}, "shares_of_the_highest_filled_state_percent": {"F 2p": 90, "Th 5f": 2, "the rest": 9}, "shares_of_the_lowest_empty_state_percent": {"Th 5f": 6, "Th 6d": 1, "the rest": 93}}, "ground_state": {"method": "r²SCAN", "program": "our DFT code", "energy_above_hull_meV_per_atom": 17, "magnetic_order": "none"}, "notes_on_the_results": {"notes": ["The highest energy at which Cs 5p holds most of the states is −4.15 eV, and the next band begins 2.30 eV above that.", "The rest of the states lies in shells that aren't named, such as most elements' outer s, or in no orbital, as between the atoms. At the conduction-band bottom it is so large that the named shells are a poor description. Most metals' empty p shells aren't projected on, so their neighbours' counts and shares take in part of that weight."]}, "run_times": {"this_property": ["Our DFT code, r²SCAN single point with density of states (11 atoms, 100 k-points, 900-point k-mesh for the density of states): 80 s on 16 vCPUs (Intel Xeon)."]}}